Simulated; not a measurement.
{"property": "binding of a point defect to a dislocation", "host": "SiC", "host_structure": "4H", "dislocation": "basal 90° Shockley partial", "burgers_vector": "1/3⟨1-100⟩, 1.78 Å long", "line": "⟨11-20⟩", "glide_plane": "(0001)", "core": "Si core", "form": "glide set, with the double-period reconstruction", "defect": "W in place of Si", "series": ["Substitutes for Si, and its vacancy, at the basal 90° Shockley partial (Si core; double period) in 4H-SiC, by defect", "W in place of Si at the dislocations of 4H-SiC, by dislocation"], "definition": "The defect's energy in the perfect crystal less that at its best place found at the core, each over the same cell without it, so that a positive value means attraction. The defect is defined by the atoms added and removed, and may take any shape. The main value has the Fermi level at the middle of each method's own gap, and on each side the charge that HSE06 makes stable there, among those found. The cores' own bands keep their filling.", "cell": "A periodic cell of 896 atoms, 12.3 Å long along the line, has two straight dislocations of opposite sign, joined by a ribbon of single Shockley stacking fault. Each lies 19 Å from the nearest other, and the cell was strained to cancel its mean stress, except along the line. The two cores are chemically unlike. One dislocation takes the defect.", "method": "Plane-wave PAW DFT in our DFT code, at 0 K, with no vibrations or spin–orbit coupling. Every run has a cutoff of 330 eV (the middle of its fade, and below the program's default for many elements) and Gaussian smearing of 0.01 eV. r²SCAN relaxed the structures, at its own lattice. The values in HSE06 and a dielectric-dependent r²SCAN hybrid (15.1% exact exchange, which is 1/ε∞ in r²SCAN) are single points on those. Each supercell's energy follows our DFT code's search for lower electronic states, magnetic ones included. The reference is a perfect supercell of 896 atoms with the same length along the line. Forces are under 0.02 eV/Å, at the k-point (¼, ¼, ¼). Charged cells have Kumagai and Oba's correction, with r²SCAN's static permittivity (a mean of 10.0), and the two cells are aligned by the potential at the atoms farthest from the cores. A charge counts only where our own test finds its carriers bound to the defect, and not spread through the cell or along a core. A carrier that only a hybrid's own relaxation would trap is missed.", "search": "At the core the learned potential PET-MAD made 64 relaxations, from unlike sites and from random leaps. At each charge of the main search another learned potential relaxed 44 starts. DFT relaxed 26 structures: the lowest of those and some sites picked for their strain or bonding, and at other charges its own lowest and some with a bond opened. The perfect crystal was searched likewise, with 12 in DFT.", "known_errors": "This kind of calculation missed its small check against measurements. In Si, r²SCAN binds neutral O 44% and neutral B 90% more strongly than measured, and neutral Au 53% more weakly, though measurements average over sites. A weaker check of sites, mostly against images of nitride alloys, passed with 9 of 10: in eight cases in GaN, AlN and diamond (four from one experiment) r²SCAN puts the solute on the observed side of the core, as its size alone would, and in GaN it picks the dislocation that gathers more Al, but not the one that gathers more Mg. Binding energies in other hosts, and the charge levels, are unchecked. In 15 repeats, a cell with 1.8 times the atoms changed r²SCAN's binding by 0.025 eV (3%) on average, and by up to 0.08 eV (20%) for a charged dopant in GaAs. In 5, a longer line changed it by 0.016 eV (1%) on average. In 29 random cases, two searches from different seeds, one twice as wide and neither with exchanges of atoms, gave main values within 0.05 eV in 25. For a vacancy and an interstitial in SiC they differed by 0.6 and 0.7 eV (19 and 66%). In 6 cases the energy at some charge differed by over 0.1 eV, so the other charges and the levels are less sure. On 67 bindings in 14 semiconductors, r²SCAN in VASP differed by 0.024 eV (2%) on average, and at most by 0.18 eV (43%), for Cu in InP. That leaves out five in which VASP ended in another spin state, and those in which it gave no value. In 58 tests of r²SCAN, PBEsol and RPBE on small cells, these settings gave forces within 0.5% of those at 600 eV with the default cores.", "charge": {"at_the_core": 0, "in_the_perfect_crystal": 1}, "binding_energy_eV": {"r²SCAN": 1.19, "HSE06": 1.09, "dielectric-dependent r²SCAN hybrid": 1.24}, "by_charge": {"+3": {"r²SCAN at the core": "4 C at 1.97–2.02 Å, 1.0 μB, but not stable while the clean core is neutral, so the core itself may hold these carriers", "r²SCAN in the perfect crystal": "not calculated"}, "+2": {"r²SCAN at the core": "4 C at 1.96–2.03 Å, 0.0 μB", "r²SCAN in the perfect crystal": "4 C at 1.96 Å, 0.0 μB", "binding_eV": {"r²SCAN": 0.82, "HSE06": 0.72}}, "+1": {"r²SCAN at the core": "4 C at 2.01–2.07 Å, 1.0 μB", "r²SCAN in the perfect crystal": "4 C at 1.98–2.01 Å, 1.0 μB", "binding_eV": {"r²SCAN": 1.14, "HSE06": 1.08}}, "0": {"r²SCAN at the core": "4 C at 2.05–2.10 Å, 2.0 μB", "r²SCAN in the perfect crystal": "4 C at 2.03–2.07 Å, 2.0 μB", "binding_eV": {"r²SCAN": 1.23, "HSE06": 1.21}}, "−1": {"r²SCAN at the core": "3 C + 1 Si at 2.04–2.43 Å, 1.0 μB", "r²SCAN in the perfect crystal": "4 C at 2.03–2.10 Å, 3.0 μB, and metastable, as freeing carriers to a band gains 0.13 eV"}, "−2": {"r²SCAN at the core": "3 C + 1 Si at 2.05–2.42 Å, 0.0 μB, but not stable while the clean core is neutral, so the core itself may hold these carriers", "r²SCAN in the perfect crystal": "4 C at 2.05–2.26 Å, 0.0 μB, and metastable, as freeing carriers to a band gains 0.75 eV"}}, "charge_levels": {"about": "Transitions between the charges that count, in eV above the perfect crystal's valence edge, so with no shallow, hydrogen-like ones. HSE06 has only the charges that r²SCAN makes stable in or near its gap, at the core or in the crystal. The core's are given only within the window in which the clean core stays neutral, as judged by the clean array's bands and by opening a bond to trap two carriers.", "r²SCAN": {"crystal's_gap": 2.61, "in_the_perfect_crystal": {"+2/+1": 0.76, "+1/0": 1.34}, "window": [0.48, 2.4], "at_the_core": {"+1/0": 1.26, "0/−1": 2.36}, "binding_eV_with_the_Fermi_level_at_the_window's_ends": [0.86, 1.27]}, "HSE06": {"crystal's_gap": 3.14, "in_the_perfect_crystal": {"+2/+1": 1.03, "+1/0": 1.69, "0/−1": 3.13}, "window": [0.6, 2.91], "at_the_core": {"+2/+1": 0.67, "+1/0": 1.56, "0/−1": 2.74}, "binding_eV_with_the_Fermi_level_at_the_window's_ends": [0.72, 1.38]}}, "structures_in_r²SCAN": {"about": "Of the main states. Atoms are given in Å from the guest, with z along the line, and at the core y normal to (0001). The crystal's nearest neighbours are 1.89 Å apart. A Löwdin charge depends on its basis, and suits only a comparison of the two places.", "clean_core": {"period_ang": 6.16, "in_6.16_ang_of_line": {"rings_of_3_4_5_or_7_atoms": {"5": 4, "7": 8}, "atoms_without_their_four_usual_neighbours": {"Si bonded to 3 C and 1 Si": 4}}, "shortest_and_longest_bonds_ang": {"Si–C": [1.83, 2.04], "Si–Si": [2.33, 2.33]}, "least_and_greatest_bond_angle_deg": [94, 134]}, "at_the_core": {"ang_from_the_core's_middle": 2.1, "side": "away from the extra half-plane (stretched)", "clean_site's_Voronoi_volume_percent_over_the_crystal's": 8.1, "clean_site's_neighbours": {"C": 4}, "electron's_potential_energy_at_the_clean_site_over_the_far_atoms'_eV": -0.38, "nearest_atoms": "4 C at 2.05–2.10 Å", "ang_off_its_site": 0.1, "host_atoms_that_moved_over_0.3_bonds": 0, "Lowdin_charge_e": 1.03, "moment_added_to_the_cell_muB": 2.0, "guest's_Hirshfeld_moment_muB": 1.32, "atoms": ["W 0.00 0.00 0.00", "C -1.13 -0.59 1.60", "C -1.15 -0.61 -1.60", "C 2.00 -0.59 -0.04", "C 0.67 1.98 0.18", "Si -0.39 2.65 -1.18", "Si 1.82 -2.48 -0.04", "C -0.04 -3.09 -0.03", "Si -0.99 -2.50 1.53", "Si -0.23 0.08 -3.08", "Si -0.22 0.09 3.11", "Si -1.00 -2.50 -1.58", "Si 2.88 0.06 1.50", "Si 2.84 0.06 -1.61", "Si 0.32 2.72 1.88", "Si -2.97 0.02 1.49"]}, "in_the_perfect_crystal": {"nearest_atoms": "4 C at 1.98–2.01 Å", "ang_off_its_site": 0.08, "host_atoms_that_moved_over_0.3_bonds": 0, "Lowdin_charge_e": 1.18, "moment_added_to_the_cell_muB": 1.0, "guest's_Hirshfeld_moment_muB": 0.67, "charge_correction_eV": 0.08, "atoms": ["W 0.00 0.00 0.00", "C -1.90 -0.56 -0.02", "C 0.99 -0.59 1.62", "C 0.98 -0.61 -1.64", "C -0.01 2.01 0.00", "C 0.02 -3.04 -0.01", "Si -1.79 -2.48 -0.01", "Si 0.93 -2.48 1.56", "Si 0.93 -2.49 -1.58", "Si 0.01 0.08 3.11", "Si -2.70 0.09 1.57", "Si 0.01 0.08 -3.12", "Si -2.71 0.09 -1.59", "Si 2.74 0.08 -1.56", "Si 2.75 0.08 1.55", "Si 1.81 2.60 -0.01", "Si -0.89 2.61 -1.57", "Si -0.90 2.62 1.56"]}}, "run_times": ["r²SCAN relaxation of the host alone in the dipole's cell, with a search for lower electronic states, in our DFT code (896 atoms): 516 s on 32 vCPUs (AMD EPYC).", "a search of a defect's sites and shapes, with the learned potential PET-MAD, 2 runs (896 atoms): 273 to 409 s each on 16 vCPUs (AMD EPYC, Intel Xeon).", "r²SCAN relaxation of the defect in the dipole's cell, with a search for lower electronic states, in our DFT code, 26 runs (896 atoms): 47 to 246 s each on one H100.", "relaxations with a learned potential, and not DFT, 11 runs (896 atoms): 7 to 18 s each on one shared H100.", "HSE06 single point of the defect in the dipole's cell, with a search for lower electronic states, in our DFT code, 6 runs (896 atoms): 75 to 212 s each on one H100.", "HSE06 single point of the host alone in the dipole's cell, with a search for lower electronic states, in our DFT code (896 atoms): 58 s on one H200.", "r²SCAN relaxation of carriers that the clean core traps, in the dipole's cell, with a search for lower electronic states, in our DFT code, 2 runs (896 atoms): 600 to 648 s each on 32 vCPUs (AMD EPYC).", "HSE06 single point of carriers that the clean core traps, in the dipole's cell, with a search for lower electronic states, in our DFT code (896 atoms): 62 s on one H200.", "dielectric-dependent r²SCAN hybrid single point of the defect in the dipole's cell, with a search for lower electronic states, in our DFT code (896 atoms): 151 s on one H100.", "dielectric-dependent r²SCAN hybrid single point of the host alone in the dipole's cell, with a search for lower electronic states, in our DFT code (896 atoms): 86 s on one H100.", "r²SCAN relaxation of the host alone in the perfect supercell, with a search for lower electronic states, in our DFT code (896 atoms): 455 s on 32 vCPUs (AMD EPYC).", "r²SCAN relaxation of the defect in the perfect supercell, with a search for lower electronic states, in our DFT code, 12 runs (896 atoms): 42 to 209 s each on one H100.", "HSE06 single point of the defect in the perfect supercell, with a search for lower electronic states, in our DFT code, 4 runs (896 atoms): 70 to 134 s each on one H100.", "HSE06 single point of the host alone in the perfect supercell, with a search for lower electronic states, in our DFT code (896 atoms): 61 s on one H200.", "dielectric-dependent r²SCAN hybrid single point of the defect in the perfect supercell, with a search for lower electronic states, in our DFT code (896 atoms): 206 s on one H100.", "dielectric-dependent r²SCAN hybrid single point of the host alone in the perfect supercell, with a search for lower electronic states, in our DFT code (896 atoms): 88 s on one H100."]}